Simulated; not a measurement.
{"formula": "SrCaMgSbAs", "space_group": "Cmc2_1", "property": "relaxed structure and formation energy", "method": {"name": "r²SCAN+rVV10", "program": "dft"}, "notes": ["A learned potential took the relaxation's first steps, and DFT finished it. No distortion of lower symmetry was looked for, except any that an order of spins or orbitals brings, so the crystal may be unstable against one.", "The values with spin–orbit coupling rest on a further run, with no atom moved. All the others leave it out.", "The hull is built from a list of measured and predicted phases of these elements, in the same method. Most of those were relaxed by a learned potential and then loosely by DFT, which in a few left the potential's cell as it was.", "Our list of phases has no other structure of this formula, so none was compared.", "The gap in r²SCAN+rVV10 is typically 20 to 30% too narrow, by our tests.", "With spin–orbit coupling a gap in r²SCAN+rVV10 is usually too narrow, so it needn't be nearer the real one than the gap without."], "structure": {"cell": {"a": 4.54, "b": 16.906, "c": 7.637}, "sites": [["Sr", "4a", 0, 0.0321, 0], ["Ca", "4a", 0, 0.1943, 0.3226], ["Mg", "4a", 0, 0.4042, 0.1439], ["Sb", "4a", 0, 0.181, 0.7362], ["As", "4a", 0, 0.4396, 0.7926]], "relaxed_in": "r²SCAN+rVV10", "before_relaxation": {"source": "a calculated one from the Open Quantum Materials Database", "space_group": "Cmc2_1", "cell": {"a": 4.56, "b": 16.98, "c": 7.764}, "sites": [["Sr", "4a", 0, 0.0334, 0], ["Ca", "4a", 0, 0.1939, 0.3303], ["Mg", "4a", 0, 0.4049, 0.1464], ["Sb", "4a", 0, 0.1823, 0.7371], ["As", "4a", 0, 0.4394, 0.7956]]}}, "values": {"formation_energy_eV_per_atom": -1.128, "energy_above_hull_meV_per_atom": 74, "cohesive_energy_eV_per_atom": 3.49, "band_gap_eV": 1.38, "gap_is_direct": false, "least_direct_gap_eV": 1.77, "density_g_per_cm3": 3.95, "volume_Å3_per_atom": 29.31, "magnetic_order": "none", "formation_energy_with_spin_orbit_eV_per_atom": -1.129, "band_gap_with_spin_orbit_eV": 1.27, "least_direct_gap_with_spin_orbit_eV": 1.65, "dimensions_of_bonding": 3, "is_polar": true, "nearest_neighbours_Å": {"Mg–As": 2.75, "Mg–Sb": 2.78, "Ca–Sb": 3.17, "Sr–As": 3.18}, "neighbours": {"Sr": "4 As (2 at 3.18 and 2 at 3.22 Å), 1 Sb at 3.22 Å, 4 Mg (2 at 3.32 and 2 at 3.70 Å) and 1 Ca at 3.69 Å", "Ca": "3 Sb at 3.17 Å, 2 As at 3.21 Å and 1 Sr at 3.69 Å", "Mg": "2 As at 2.75 and 2.87 Å and 2 Sb at 2.78 Å [MgAs₂Sb₂ tetrahedron, angles 101 to 112°]", "Sb": "2 Mg at 2.78 Å (109° apart), 3 Ca at 3.17 Å and 1 Sr at 3.22 Å", "As": "2 Mg at 2.75 and 2.87 Å (126° apart), 4 Sr (2 at 3.18 and 2 at 3.22 Å) and 2 Ca at 3.21 Å"}, "shortest_distances_of_other_pairs_Å": {"Ca–Mg": 3.73, "Sr–Sr": 3.97}, "lowest_mixture_of_other_formulas": [{"formula": "SrMg2As2", "space_group": "P-3m1", "share_of_atoms": 0.5, "formation_energy_eV_per_atom": -1.161, "structure_is_from": "the Materials Project"}, {"formula": "SrCa2Sb2", "space_group": "P-3m1", "share_of_atoms": 0.5, "formation_energy_eV_per_atom": -1.244, "structure_is_by_analogy": true}], "energy_above_that_mixture_meV_per_atom": 74}, "notes_on_the_results": {"notes": ["Through its 4 As, Sr shares edges with 4 Sr, and corners with 4 Sr (Sr–As–Sr 141°). That count leaves out Ca, Mg and Sb.", "The formation energy is relative to fcc Sr (ferromagnetic in r²SCAN+rVV10, unlike the real metal; the moments lower that metal by about 8 meV per Sr atom), fcc Ca, hcp Mg, rhombohedral Sb and grey As.", "No moments survive from a start with parallel spins.", "The band gap is indirect, from Γ to the zone-boundary point k = (0, 1, 0). The least direct gap lies at a point near k = (0, 0.55, 0). Here k is in the reciprocal axes of the conventional cell."], "on_the_method": {"known_error": "On compounds with a large volume per atom in our tests, it missed measured formation enthalpies by 0.06 eV per atom and volumes by 1.7% on average. Its competing phases and elements may have used any of our builds. Put on one zero, their energies agreed within 0.13 meV per atom in nine of ten, but about one magnetic run in fifty ended in another state."}}, "run_times": {"relaxation_and_ground_state": ["The learned potential PET-MAD, first guess at the structure, which DFT may not use (10 atoms): 17 s on 4 vCPUs (AMD EPYC).", "r²SCAN+rVV10 single point, 3 runs (10 atoms): from 16 s (24 k-points) to 50 s (160 k-points) on 4 vCPUs (Intel Xeon), summing to 98 s.", "r²SCAN+rVV10 relaxation (10 atoms, 45 k-points, 6 steps): 38 s on 4 vCPUs (Intel Xeon).", "r²SCAN+rVV10 single point with band energies (10 atoms, 45 k-points, bands at 62 k-points): 15 s on 16 vCPUs (Intel Xeon).", "r²SCAN+rVV10 single point with band energies, 3 runs (10 atoms, 45 k-points): from 18 s (bands at 5 k-points) to 27 s (bands at 16 k-points) on 4 vCPUs (Intel Xeon), summing to 69 s.", "r²SCAN+rVV10+SOC single point with band energies, 2 runs (10 atoms, 24 k-points): 19 s (with a search for the band edges over many further k-points) and 21 s (bands at 12 k-points) on 16 vCPUs (Intel Xeon).", "Together these used 29 vCPU-minutes."]}}